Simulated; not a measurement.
{"formula": "InPS4", "space_group": "P-42c", "property": "electric field gradients and quadrupole couplings", "method": {"name": "r²SCAN+rVV10", "program": "dft", "known_error": "In our tests on 74 crystals, 83 quadrupole couplings of various elements lay typically 10% from the measured ones, and within 25% four times in five, though small ones can be far off."}, "notes": ["The gradients are for atoms at rest. Vzz is the tensor's principal value of largest size. A coupling is the size of eQVzz/h, for the isotope's tabulated quadrupole moment Q (Stone, IAEA, INDC(NDS)-0833, 2021).", "Spin–orbit coupling is left out, which can move the gradients at and beside In. In our tests it moved some heavy elements' by next to nothing, and Bi's in Bi₂Se₃ by over half.", "The remaining notes are on the crystal's structure and ground state.", "The gap in r²SCAN+rVV10 is typically 20 to 30% too narrow, by our tests."], "caution": "The crystal's structure or ground state is in some doubt; see the notes after the results.", "values": {"sites": {"In": {"Vzz_1e21_V_per_m2": -10.1, "asymmetry": 0.12, "Vzz_axis": "at right angles to c", "isotope": "115In", "quadrupole_coupling_size_MHz": 188, "highest_NQR_line_MHz": 31.3}, "P": {"Vzz_1e21_V_per_m2": -0.31, "asymmetry": 0.54}, "S": {"Vzz_1e21_V_per_m2": 18.0, "asymmetry": 0.75, "isotope": "33S", "quadrupole_coupling_size_MHz": 30.2, "highest_NQR_line_MHz": 16.5}}}, "structure": {"cell": {"a": 6.144, "c": 8.262}, "sites": [["In", "2a", 0, 0, 0.25], ["P", "2b", 0.5, 0, 0.25], ["S", "8n", 0.1942, 0.2989, 0.6104]], "relaxed_in": "r²SCAN+rVV10", "starting_structure": "a guess, made by putting other elements into another crystal's structure, and relaxing or resizing it with learned potentials"}, "ground_state": {"method": "r²SCAN+rVV10", "program": "dft", "energy_above_hull_meV_per_atom": 59, "magnetic_order": "none"}, "notes_on_the_results": {"notes": ["Among the atoms of In, Vzz lies along 2 different directions.", "By Löwdin's projections, In's p orbital along the axis of Vzz holds 0.52 electrons, and the two across it 0.49 each on average. These counts move charge from anions to cations, so they compare only between sites with like neighbours, and to about 0.03 electron. In our tests an imbalance of under 0.2 electron followed the gradient poorly.", "The remaining notes are on the crystal's structure and ground state.", "Another structure of this formula, a measured one (COD 2106498) in space group I-4, lies 58 meV per atom below the crystal."]}, "run_times": {"this_property": ["r²SCAN+rVV10 single point with electric field gradients (12 atoms, 150 k-points): 30 s on 4 vCPUs (Intel Xeon).", "r²SCAN+rVV10 single point (12 atoms, 150 k-points): 33 s on 4 vCPUs (Intel Xeon).", "Together these used 4.2 vCPU-minutes."]}}